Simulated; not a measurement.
{"formula": "Cd2CoNpO6", "space_group": "P2_1/c", "property": "relaxed structure and formation energy", "method": {"name": "r²SCAN+U (U = 2.3 eV on Co)", "program": "dft", "known_error": "On oxides and halides with a U in our tests, it missed measured formation enthalpies by 0.03 eV per atom and volumes by 1% on average."}, "notes": ["A learned potential took the relaxation's first steps, and DFT finished it. No distortion of lower symmetry was looked for, except any that an order of spins or orbitals brings, so the crystal may be unstable against one.", "The values with spin–orbit coupling rest on a further run, with no atom moved and the spins started along c. All the others leave it out. With Pa to Cm we haven't tested the coupling's effect on the formation energy against measurement, and it can differ much between functionals and between programs.", "The hull is built from a list of measured and predicted phases of these elements, in the same method. Most of those were relaxed by a learned potential and then loosely by DFT, which in a few left the potential's cell as it was.", "The energies of the metals with a U, and of O₂, F₂ and Cl₂, each have a shift that is fitted to measured formation enthalpies.", "A label such as O1 counts that element's sites, in the structure's order.", "The formation energy is relative to hcp Cd, Co's fitted energy, α-Np and O₂'s fitted energy.", "Our list of phases has no other structure of this formula, so none was compared.", "A partly filled 5f shell has several states in r²SCAN, and a calculation can end in one that is up to 0.1 eV per atom above the lowest, with another gap and another ranking of the magnetic orders.", "The moments on neptunium are the spins alone, without the orbital moment, which opposes the spin and is usually as large or larger. The real moments on neptunium, and their order, may be quite different, or they may vanish.", "Neptunium has no stable isotope, so this crystal is radioactive.", "With spin–orbit coupling a gap in r²SCAN+U is usually too narrow, so it needn't be nearer the real one than the gap without.", "r²SCAN+U can choose the wrong magnetic order, or give one to a crystal that really has none."], "caution": "Some of these results are doubtful; see the notes after them.", "structure": {"cell": {"a": 5.452, "b": 5.641, "c": 9.696, "beta": 124.25}, "sites": [["Cd", "4e", 0.2602, 0.0507, 0.7484], ["Co", "2a", 0, 0, 0], ["Np", "2d", 0.5, 0, 0.5], ["O", "4e", 0.139, 0.0544, 0.2509], ["O", "4e", 0.2475, 0.6942, 0.0568], ["O", "4e", 0.377, 0.1972, 0.0645]], "relaxed_in": "r²SCAN+U (U = 2.3 eV on Co)", "before_relaxation": {"source": "a calculated one from the Alexandria database", "space_group": "P2_1/c", "cell": {"a": 5.527, "b": 5.696, "c": 9.784, "beta": 124.33}, "sites": [["Cd", "4e", 0.26, 0.0484, 0.7492], ["Co", "2a", 0, 0, 0], ["Np", "2d", 0.5, 0, 0.5], ["O", "4e", 0.1407, 0.0517, 0.2507], ["O", "4e", 0.2495, 0.6956, 0.0556], ["O", "4e", 0.3738, 0.1979, 0.0623]]}}, "values": {"formation_energy_eV_per_atom": -2.065, "energy_above_hull_meV_per_atom": 7, "band_gap_eV": 1.82, "gap_is_direct": false, "least_direct_gap_eV": 2.0, "density_g_per_cm3": 8.31, "volume_Å3_per_atom": 12.32, "magnetic_order": "ferromagnetic", "kind_of_order_is_decided_in_this_method": true, "net_moment_μB_per_formula_unit": 4.0, "formation_energy_with_spin_orbit_eV_per_atom": -2.091, "band_gap_with_spin_orbit_eV": 1.7, "dimensions_of_bonding": 3, "is_polar": false, "nearest_neighbours_Å": {"Co–O": 2.06, "Np–O": 2.06, "Cd–O": 2.26}, "neighbours": {"Cd": "8 O (4 at 2.26 to 2.33 and 4 at 2.62 to 2.88 Å) [1 more O at 3.32 Å]", "Co": "6 O (2 at 2.06, 2 at 2.10 and 2 at 2.12 Å) [CoO₆ octahedron, angles 86 to 94°]", "Np": "6 O (4 at 2.06 and 2 at 2.11 Å) [NpO₆ octahedron]", "O1": "1 Np at 2.11 Å, 1 Co at 2.12 Å and 2 Cd at 2.26 and 2.33 Å", "O2": "1 Np at 2.06 Å, 1 Co at 2.06 Å and 3 Cd (1 at 2.28, 1 at 2.67 and 1 at 2.80 Å)", "O3": "1 Np at 2.06 Å, 1 Co at 2.10 Å and 3 Cd (1 at 2.26, 1 at 2.62 and 1 at 2.88 Å)"}, "shortest_distances_of_other_pairs_Å": {"Cd–Co": 3.22, "Cd–Np": 3.24, "Cd–Cd": 3.83, "Co–Np": 3.92}, "lowest_mixture_of_other_formulas": [{"formula": "Cd3NpO6", "space_group": "P2_1/c", "share_of_atoms": 0.667, "formation_energy_eV_per_atom": -2.082, "structure_is_by_analogy": true}, {"formula": "Co3O4", "space_group": "Fd-3m", "share_of_atoms": 0.233, "formation_energy_eV_per_atom": -1.309, "structure_is_from": "the Materials Project"}, {"formula": "NpO2", "space_group": "Fm-3m", "share_of_atoms": 0.1, "formation_energy_eV_per_atom": -3.787, "structure_is_from": "the Materials Project"}], "energy_above_that_mixture_meV_per_atom": 7}, "notes_on_the_results": {"notes": ["Through its 8 O, Cd shares faces with 1 Co and 1 Np, edges with 4 Cd, 2 Co and 2 Np, and corners with 6 Cd, 1 Co and 1 Np. Through its 6 O, Co shares faces with 2 Cd, edges with 4 Cd, and corners with 2 Cd and 6 Np. Through its 6 O, Np shares faces with 2 Cd, edges with 4 Cd, and corners with 2 Cd and 6 Co.", "Occupations of the d shells' natural orbitals, out of 1 for each spin, with U = 2.3 eV on Co: Co, majority 1.00 × 3, 0.98 × 2 and minority 0.99 × 2, 0.13, 0.12, 0.04.", "The electrons with a U may settle in several states, and this is the lowest that a search found in this cell.", "The band gap runs from the top of the valence bands at Γ in the minority spin to the bottom of the conduction bands at Γ in the other. The least direct gap within one spin lies at Γ. r²SCAN puts the filled 5f levels of neptunium too high and the empty ones too low, so the real gap may be much wider than r²SCAN's, as it was by 1.5 to 2 eV in our tests of three dioxides."]}, "run_times": {"relaxation_and_ground_state": ["The learned potential PET-OMat, first guess at the structure, which DFT may not use (20 atoms): 9 s on 4 vCPUs (AMD EPYC).", "r²SCAN+U single point, 12 runs (20 atoms): from 16 s (24 k-points, spin-polarised, light settings) to 9.1 min (36 k-points, spin-polarised) on 4 vCPUs, summing to 22 min.", "r²SCAN+U single point, 37 runs: from 20 s (20 atoms, 168 k-points) to 8.0 min (40 atoms, 3×3×3 k-mesh, spin-polarised, light settings) on 16 vCPUs, summing to 68 min.", "r²SCAN+U search for the lowest filling of the orbitals, 2 runs (20 atoms, 12 k-points, spin-polarised, light settings): 19 s to 6.7 min each on 4 vCPUs.", "r²SCAN+U relaxation, 3 runs (20 atoms): from 26 s (90 k-points, 2 steps) to 5.5 min (36 k-points, spin-polarised, 9 steps) on 16 vCPUs, summing to 6.5 min.", "r²SCAN+U single point with band energies, 3 runs (20 atoms, spin-polarised): from 33 s (24 k-points, bands at 15 k-points) to 97 s (200 k-points, bands at 92 k-points) on 16 vCPUs (Intel Xeon), summing to 3.0 min.", "r²SCAN+U+SOC single point with band energies, 2 runs (20 atoms, 24 k-points): 88 s (bands at 15 k-points) and 17 min (with a search for the band edges over many further k-points) on 16 vCPUs.", "Together these used 28 vCPU-hours."]}}